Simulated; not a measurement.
{"formula": "Na2IrO3", "space_group": "C2/m", "property": "the electronic and static permittivities, Born charges and optical vibrations at Γ", "method": {"name": "the dielectric response, starting from the crystal as relaxed in HSE06+D3", "program": "our DFT code", "run_in": "HSE06+D3", "as_run": ["Our DFT code calculated the response to a field and the vibrations at Γ by perturbation theory in HSE06+D3, for the relaxed crystal, in its magnetic order and averaged over that order's domains. The force constants come from a coarser k-mesh than usual, on which soft polar vibrations come out too soft."], "by_quantity": ["birefringence: HSE06+D3, of the electrons alone, at long wavelengths; in size", "refractive index: HSE06+D3, of the electrons alone, at long wavelengths"], "in_general": "Perturbation theory gives the electronic permittivity and, except in most magnets, the Born charges. Where it can't take the ground state's functional, another stands in. Harmonic vibrations give the ions' part. Against measurements, r²SCAN's electronic permittivity was typically 5% off (HSE06's 2%), at worst 31% high or 66% low, and the top frequency 3%. Across 120 crystals, r²SCAN's static permittivity was typically 4% off below 20, and 21% above. Our DFT code gives the electrons' response and force constants. A repeat uses VASP. Our own scripts take slopes where runs give only forces or Berry phases, impose symmetry and sum rules, find the modes, and apply Gonze and Lee's formulas."}, "notes": ["Our DFT code calculated the response to a field and the vibrations at Γ by perturbation theory in HSE06+D3, for the relaxed crystal, in its magnetic order and averaged over that order's domains. The force constants come from a coarser k-mesh than usual, on which soft polar vibrations come out too soft."], "structure": {"cell": {"a": 5.391, "b": 9.282, "c": 5.469, "beta": 109.41}, "sites": [["Na", "2a", 0, 0, 0], ["Na", "2d", 0, 0.5, 0.5], ["Na", "4g", 0, 0.3422, 0], ["Ir", "4h", 0, 0.1677, 0.5], ["O", "4i", 0.2072, 0, 0.7087], ["O", "8j", 0.2483, 0.1834, 0.2918]], "relaxed_in": "HSE06+D3", "starting_structure": "a calculated one from the Materials Project"}, "values": {"electronic_permittivity": 5.27, "static_permittivity": 9.8, "refractive_index": 2.295, "birefringence": 0.769, "lowest_optical_vibration_at_Γ_in_cm⁻¹": 144, "highest_vibration_at_Γ_without_the_longitudinal_shift_in_cm⁻¹": 605, "highest_vibration_at_Γ_with_the_longitudinal_shift_in_cm⁻¹": 645}, "notes_on_the_results": {"notes": ["Electronic permittivity ε∞, with the ions held: 5.91 along b, and from 3.26 to 6.63 in the plane of a and c, with a mean of 5.27. Well below the gap and above the vibrations, the mean gives a refractive index of 2.295, and the birefringence is 0.769.", "Born charges in e, as means over directions: Na1 +1.20 (principal values +0.85, +1.25 and +1.51), Na2 +0.95 (principal values +0.50, +1.15 and +1.21), Na3 +1.16 (principal values +0.88, +1.09 and +1.51), Ir +3.35 (principal values +1.63, +4.14 and +4.27), O1 −1.91 (principal values −3.08, −1.82 and −0.81), O2 −1.84 (principal values −2.95, −1.75 and −0.82).", "Static permittivity, with the ions free and the cell held: 10.6 along b, and from 7.07 to 11.8 in the plane of a and c, with a mean of 9.80. Of the 4.53 that the ions add to the mean, 0.72 comes from the vibration at 478 cm⁻¹ (kinetic energy 88% O and 10% Ir), 0.71 from that at 490 cm⁻¹ (90% O and 10% Ir) and 0.58 from that at 170 cm⁻¹ (78% Na, 12% Ir and 10% O). The lowest vibration that adds 0.1 or more is at 144 cm⁻¹ (88% Na and 11% Ir), and adds 0.56. The polar vibrations' mean frequency, weighted by what each adds and taken over inverse squares, is 245 cm⁻¹.", "Optical vibrations at Γ, without the longitudinal shift, run from 144 to 605 cm⁻¹, and number 33. The lowest one's kinetic energy is 88% Na and 11% Ir, and the highest one's 100% O. With the field that a long polar wave brings, the highest frequency in any direction is 645 cm⁻¹, and that vibration's kinetic energy is 88% O."]}, "run_times": {"this_calculation": ["Our DFT code, HSE06+D3 DFPT Γ-point phonons with their ground state (24 atoms, 18 k-points, spin-polarised): 1.9 h on 32 vCPUs (Intel Xeon).", "Our DFT code, HSE06 single point (24 atoms, 32 k-points, spin-polarised): 64 s on 16 vCPUs (AMD EPYC).", "Our DFT code, HSE06 DFPT permittivity and Born charges with their ground state (24 atoms, 32 k-points, spin-polarised): 70 min on 32 vCPUs (Intel Xeon).", "Together these used 100 vCPU-hours."]}}